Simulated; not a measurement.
{"formula": "Rb2MnGeS4", "space_group": "Fddd", "property": "effective masses", "method": {"name": "r²SCAN+rVV10 without spin–orbit coupling or phonons, as the bare bands' conductivity masses, averaged over each edge's carriers at 300 K", "program": "The DFT code and BoltzTraP2 26.3.1", "known_error": "We have no test on magnets or on bands as narrow as its holes', whose masses depend strongly on the functional, and whose real carriers often hop as small polarons."}, "notes": ["A carrier's mass is the harmonic mean over directions.", "The distance to the next band is the least at one k-point, among the states within 0.1 eV of the edge.", "The masses are averaged over magnetic domains.", "The moments are held in their order, which a real crystal may have lost at 300 K. Another order, even of nearly the same energy, can halve or double a heavy mass.", "The remaining notes are on the crystal's structure and ground state.", "Without a U, the gap in r²SCAN+rVV10 of a compound with moments on an open d shell can be several times too narrow.", "r²SCAN+rVV10 can choose the wrong magnetic order, or give one to a crystal that really has none."], "values": {"electron_mass_mₑ": 0.8, "electron_masses_by_direction_mₑ": {"along a": 0.59, "along b": 0.81, "along c": 1.2}, "electron_density_of_states_mass_mₑ": 0.71, "effective_density_of_conduction_states_at_300_K_per_cm3": 1.5e+19, "distance_to_the_next_conduction_band_of_its_spin_eV": 0.08, "hole_mass_mₑ": 21, "hole_masses_by_direction_mₑ": {"along a": 15, "along b": 24, "along c": 30}, "hole_density_of_states_mass_mₑ": 10, "effective_density_of_valence_states_at_300_K_per_cm3": 8.1e+20, "distance_to_the_next_valence_band_of_its_spin_eV": 0.12}, "structure": {"origin_choice": 2, "cell": {"a": 5.852, "b": 13.163, "c": 23.61}, "sites": [["Rb", "16g", 0.125, 0.125, 0.3034], ["Mn", "8a", 0.125, 0.125, 0.125], ["Ge", "8b", 0.125, 0.125, 0.625], ["S", "32h", 0.1022, 0.2772, 0.8227]], "relaxed_in": "r²SCAN+rVV10", "starting_structure": "a calculated one from the Alexandria database"}, "ground_state": {"method": "r²SCAN+rVV10", "program": "dft", "energy_above_hull_meV_per_atom": 48, "magnetic_order": "antiferromagnetic"}, "notes_on_the_results": {"notes": ["The magnetic cell is twice as large as the crystal's primitive cell. That folds the bands, so the next band can be the same one, brought from another wavevector."]}, "run_times": {"this_property": ["r²SCAN+rVV10 single point with band energies, 5 runs (32 atoms, 60 k-points, spin-polarised): from 34 s (bands at 37 k-points) to 6.0 min (bands at 320 k-points) on 16 vCPUs, summing to 17 min.", "BoltzTraP2, band interpolation and Boltzmann transport (32 atoms, 16 bands, 471 irreducible k-points): 5 s on 4 vCPUs (Intel Xeon).", "Together these used 4.4 vCPU-hours."]}}